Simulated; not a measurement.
{"formula": "Y3NiPd2", "space_group": "P2_1/m", "property": "electric field gradients and quadrupole couplings", "method": {"name": "r²SCAN", "program": "our DFT code", "known_error": "In our tests on 74 crystals, 83 quadrupole couplings of various elements lay typically 10% from the measured ones, and within 25% four times in five, though small ones can be far off."}, "notes": ["The gradients are for atoms at rest. Vzz is the tensor's principal value of largest size. A coupling is the size of eQVzz/h, for the isotope's tabulated quadrupole moment Q (Stone, IAEA, INDC(NDS)-0833, 2021). A site's number counts its element's sites in the structure's order.", "The gradient at Ni is less sure than the known error says. In our repeats of gradients over 0.3 × 10²¹ V/m² that passed our other checks, our DFT code's and VASP's sizes differed by over a quarter at 17 of 48 sites of Ni and 12 of 44 of Ir, against 4% of all others."], "caution": "Some of these results are doubtful; see the notes after them.", "structure": {"cell": {"a": 5.508, "b": 4.446, "c": 10.65, "beta": 97.17}, "sites": [["Y", "2e", 0.0952, 0.25, 0.2831], ["Y", "2e", 0.2392, 0.25, 0.9575], ["Y", "2e", 0.3878, 0.25, 0.6246], ["Ni", "2e", 0.7203, 0.25, 0.8593], ["Pd", "2e", 0.5719, 0.25, 0.1902], ["Pd", "2e", 0.8553, 0.25, 0.5285]], "relaxed_in": "r²SCAN", "starting_structure": "a guess, made by putting other elements into another crystal's structure, and relaxing or resizing it with learned potentials"}, "values": {"sites": {"Y1": {"Vzz_1e21_V_per_m2": 4.63, "asymmetry": 0.67}, "Y2": {"Vzz_1e21_V_per_m2": 1.13, "asymmetry": 0.95}, "Y3": {"Vzz_1e21_V_per_m2": 3.72, "asymmetry": 0.82}, "Ni": {"Vzz_1e21_V_per_m2": -2.95, "asymmetry": 0.69, "Vzz_axis": "along b", "isotope": "61Ni", "quadrupole_coupling_size_MHz": 11.5, "highest_NQR_line_MHz": 6.21}, "Pd1": {"Vzz_1e21_V_per_m2": -8.87, "asymmetry": 0.31, "isotope": "105Pd", "quadrupole_coupling_size_MHz": 142, "highest_NQR_line_MHz": 41.7}, "Pd2": {"Vzz_1e21_V_per_m2": -5.4, "asymmetry": 0.78, "isotope": "105Pd", "quadrupole_coupling_size_MHz": 86.1, "highest_NQR_line_MHz": 23.6}}}, "ground_state": {"method": "r²SCAN", "program": "our DFT code", "energy_above_hull_meV_per_atom": 16, "magnetic_order": "none"}, "notes_on_the_results": {"notes": ["By Löwdin's projections, Ni's d orbitals hold 8.92 electrons, and dxy + dx²−y² − (dxz + dyz)/2 − dz² is +0.03, with z along the axis of Vzz. These counts move charge from anions to cations, so they compare only between sites with like neighbours, and to about 0.03 electron. A positive imbalance makes Vzz more positive, but uneven p orbitals, which aren't counted, often outweigh it.", "The gradient at Pd1 and Pd2 is what is left of large parts that cancel. In our repeats of gradients over 0.3 × 10²¹ V/m² that passed our other checks, our DFT code's and VASP's sizes differed by over a quarter at 3 of 36 sites of Pd and 12 of 55 of Pt.", "At Y1, Y2, Y3, Pd1 and Pd2, a coarser mesh of k-points may change the gradient by up to a quarter, or by 0.04 × 10²¹ V/m² where it is small.", "Where the asymmetry is near 1, Vzz's sign and axis say little."]}, "run_times": {"this_property": ["Our DFT code, r²SCAN single point with electric field gradients, 2 runs (12 atoms): 24 s (360 k-points) and 32 s (700 k-points) on 16 vCPUs (AMD EPYC).", "Our DFT code, r²SCAN single point (12 atoms, 360 k-points): 28 s on 16 vCPUs (AMD EPYC).", "Together these used 22 vCPU-minutes."]}}